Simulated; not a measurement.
{"subject": "4H-SiC with In on 0.781% of the Si sites (3.8×10²⁰ cm⁻³)", "series": ["Dopants on 0.781% of the Si sites of 4H-SiC (3.8×10²⁰ cm⁻³)", "In on Si in 4H-SiC"], "host": {"name": "4H-SiC", "space_group": "P6_3mc", "conventional_vectors_ang": {"a": [1.539, -2.665, 0.0], "b": [-3.078, 0.0, 0.0], "c": [0.0, 0.0, -10.077]}, "about": "Its lattice was relaxed beforehand in our DFT code, with r²SCAN.", "conduction_edge_at": "M", "valence_edge_at": "Γ"}, "cell": {"about": "One neutral dopant in a periodic cell with the undoped lattice, so the dopants form an ordered array, all of them substitutional, with no pairs, clusters or compensating defects. It doesn't show whether so much can be dissolved, or how much of it would be active in a real sample. In particular, one neutral dopant can't form a negative DX centre by taking another's electron.", "formula": "Si127C128In", "nearest_dopants_apart_ang": 12.3, "vectors_ang": [[12.311, 0.0, 0.0], [-6.156, 10.662, 0.0], [0.0, 0.0, 20.154]]}, "structure": {"method": "r²SCAN in VASP 6.6.1 (our patched build), on a k-mesh of 3×3×3, through Γ, with our own optimiser. PBEsol first relaxed 12 starts with no symmetry in a cell of 72 atoms: the dopant on each of the 2 distinct sites, and on the best one or two, with its neighbours moved out or in, with a bond broken in either of two ways, and shaken. r²SCAN then relaxed the lowest few there, each with the symmetry that it nearly had, and the best once more with no symmetry and a bond stretched. The lowest, and up to three others that might be lower at this concentration, were then relaxed in this cell. A form with less symmetry is taken only if it's lower by about 0.03 eV. In r²SCAN, a dopant whose valence differs from the replaced atom's began with a moment, and unless one is given lost it, or was lower without it. A hybrid's own relaxation, which wasn't run, might trap a carrier that this leaves free.", "site": "Si 2b, beside 4 C (hexagonal)", "point_group": "3m", "keeps_the_site's_symmetry": true, "dopant's_move_ang": 0.02, "bonds_ang": ["C 2.113", "C 2.130", "C 2.130", "C 2.130"], "the_replaced_atom's_bonds_ang": ["C 1.886", "C 1.886", "C 1.886", "C 1.895"], "atoms_near_the_dopant_ang": ["In 0.000 0.000 0.000", "C 0.000 0.000 2.113", "C 1.731 1.000 -0.736", "C 0.000 -1.999 -0.736", "C -1.731 1.000 -0.736", "Si -1.564 2.686 -0.019", "Si 1.544 -2.697 -0.019", "Si 3.108 0.011 -0.019", "Si 1.564 2.686 -0.019", "Si -3.108 0.011 -0.019", "Si -1.544 -2.697 -0.019", "Si 1.544 0.892 2.554", "Si -1.544 0.892 2.554", "Si 0.000 -1.783 2.554", "Si 1.566 0.904 -2.565", "Si -1.566 0.904 -2.565", "Si 0.000 -1.808 -2.565", "C -1.541 2.662 1.880", "C 1.535 -2.665 1.880", "C 3.076 0.004 1.880", "C 1.541 2.662 1.880", "C -3.076 0.004 1.880", "C -1.535 -2.665 1.880", "C 0.000 3.553 -0.647", "C 3.077 -1.776 -0.647", "C -3.077 -1.776 -0.647", "C 1.540 -0.889 -3.166", "C 0.000 1.778 -3.166", "C -1.540 -0.889 -3.166"], "other_forms": [{"energy_over_it_eV": 0.04, "site": "Si 2a, beside 4 C (quasi-cubic)", "point_group": "3m", "keeps_the_site's_symmetry": true, "dopant's_move_ang": 0.02, "bonds_ang": ["C 2.111", "C 2.133", "C 2.133", "C 2.133"]}], "notes": ["Another site or form lies close, and the other methods might prefer it."]}, "lattice_strain": {"method": "r²SCAN in VASP 6.6.1 (our patched build): the doped cell's stress, less the undoped cell's and corrected for the plane waves' cutoff and the forces left on its atoms, over the host's stiffness. This is the strain that would free the cell, to first order, averaged over the dopant's orientations. It includes the free carriers' own effect. The bands below are at the undoped lattice, and the gap's further change is the undoped host's under this strain, in r²SCAN.", "known_error": "Against measured lattices, for 17 dopants in Si, Ge, diamond, GaAs, GaSb and two oxides, the median error in the strain over the dopants' density was 0.25 Å³, or 9%, with every sign right, which passed our check. In those oxides, Nb's in SrTiO₃ was 1% too large, and Sn's in In₂O₃ 37% too small. It has no layered host.", "mean_linear_strain_percent": 0.131, "by_axis_percent": {"across c": 0.115, "along c": 0.165}, "linear_strain_over_the_dopants'_density_ang3": 3.48, "gap's_further_change_eV": -0.005}, "bands": {"method": "Each method is a self-consistent run in VASP 6.6.1 (our patched build) on the structure above, with a Gaussian smearing of 0.08 eV and no spin–orbit coupling. Our own script unfolds its orbitals by projecting them on the host's Bloch states. A doped cell's band edge is where most of the weight of the host's edge state has gone, so the dopant's own states may lie in the gap beyond it. Where the dopant splits degenerate states, an edge or valley is the mean of those that fold onto one k-point of the cell. Changes are from the same cell with no dopant, and an edge's own shift is against the mean potential at the cores of the host's atoms beyond the dopant's neighbours. A share on an atom is that of the weight within all the atoms' spheres. Carriers count as free where over half of their orbital (or 35%, if that gives a whole number of them) lies on the host's few states nearest the edge, or nearly all on its nearest dozen, and the edge itself holds some. Two filled orbitals that share one such state evenly count as one. The plane waves reach 430 eV, with the PAW files C_GW, In_d_GW and Si_GW. Levels are from the doped cell's valence edge, and their ranges are over the k-points that were run. The dopant's own are the states with over a quarter of their weight on it, within the energies that were looked at. For these levels, an edge that isn't well defined is taken as the undoped cell's, aligned by the potential at the cores, or, in a cell with no free carriers or partly filled band, as its lowest empty level, if that is higher.", "known_error": "Which of a dopant's carriers are bound, and its own levels, weren't checked against measurements, and one dopant in a cell can't be a mixture of charge states. Mo on 6.25% of In₂O₃'s In sites has no free electrons here in HSE06, though measured Mo-doped films have 2 to 5×10²⁰ cm⁻³. In our tests on F in ZnO and Al in Si, a cutoff of 620 eV with finer grids moved the meta-GGAs' change of gap, Fermi level and mass by at most 1%. For Al in 54 atoms of Si, a finer k-mesh moved HSE06's by 3%, 1% and under 1%. The array's shape matters. For 147 dopants in two shapes of cell, scaled to one concentration, r²SCAN's change of gap differed by a median of 0.012 eV (28% of it), and for one in ten by over 0.04 eV, or more than its own size.", "r²SCAN, a meta-GGA": {"k_mesh": "3×3×3, through Γ", "spin": "It was started with a moment, and the array's moments are all parallel. An edge's level is the two spins' mean.", "outcome": "The dopant mixes so strongly with the host's valence band that its holes are neither clearly free nor clearly bound, so they are given no number, Fermi level or mass.", "moment_bohr_magnetons": {"in_the_dopant's_sphere": 0.02, "in_its_neighbours'": 0.1}, "undoped_gap_eV": 2.605, "conduction_edge": {"shift_eV": 0.024, "weight_kept_percent": 98, "on_the_dopant_percent": 0.5, "minority_spin_over_majority_eV": 0.001}, "valence_edge": {"note": "It isn't well defined, since the dopant spreads its weight over levels that lie well apart.", "split_in_the_majority_spin_between": [{"shift_eV": -0.096, "weight_percent": 40}, {"shift_eV": 0.104, "weight_percent": 55}]}, "impurity_bands_in_the_gap": [{"spin": "minority", "mean_eV": 0.1, "range_eV": [-0.02, 0.17], "filled_percent": 41, "on_the_dopant_percent": 10, "on_its_neighbours_percent": 25, "can_hold_electrons": 1}], "energies_looked_at_eV": [-1.2, 5.7]}, "TASK, a meta-GGA made for band gaps": {"k_mesh": "3×3×3, through Γ", "spin": "It was started with a moment, and the array's moments are all parallel. An edge's level is the two spins' mean.", "outcome": "The dopant mixes so strongly with the host's valence band that its holes are neither clearly free nor clearly bound, so they are given no number, Fermi level or mass.", "moment_bohr_magnetons": {"in_the_dopant's_sphere": 0.02, "in_its_neighbours'": 0.09}, "undoped_gap_eV": 2.955, "conduction_edge": {"shift_eV": 0.025, "weight_kept_percent": 98, "on_the_dopant_percent": 0.5, "minority_spin_over_majority_eV": 0.001}, "valence_edge": {"note": "It isn't well defined, since the dopant spreads its weight over levels that lie well apart.", "split_in_the_minority_spin_between": [{"shift_eV": -0.085, "weight_percent": 54}, {"shift_eV": 0.172, "weight_percent": 41}]}, "impurity_bands_in_the_gap": [{"spin": "minority", "mean_eV": 0.1, "range_eV": [-0.02, 0.17], "filled_percent": 43, "on_the_dopant_percent": 10, "on_its_neighbours_percent": 25, "can_hold_electrons": 1}], "energies_looked_at_eV": [-1.1, 6.3]}, "LAK, a meta-GGA made for gaps and bonding": {"k_mesh": "3×3×3, through Γ", "spin": "It was started with a moment, and the array's moments are all parallel. An edge's level is the two spins' mean.", "outcome": "The dopant mixes so strongly with the host's valence band that its holes are neither clearly free nor clearly bound, so they are given no number, Fermi level or mass.", "moment_bohr_magnetons": {"cell": 0.65, "in_the_dopant's_sphere": 0.05, "in_its_neighbours'": 0.17}, "undoped_gap_eV": 3.008, "conduction_edge": {"shift_eV": 0.021, "weight_kept_percent": 99, "on_the_dopant_percent": 0.5, "minority_spin_over_majority_eV": 0.001}, "valence_edge": {"note": "It isn't well defined, since the dopant spreads its weight over levels that lie well apart.", "split_in_the_majority_spin_between": [{"shift_eV": -0.099, "weight_percent": 36}, {"shift_eV": 0.094, "weight_percent": 59}]}, "impurity_bands_in_the_gap": [{"spin": "minority", "mean_eV": 0.14, "range_eV": [0.04, 0.21], "filled_percent": 29, "on_the_dopant_percent": 11, "on_its_neighbours_percent": 28, "can_hold_electrons": 1}], "energies_looked_at_eV": [-1.2, 6.1]}, "no_result": {"HSE06": "It wasn't run in this cell."}}, "run_times": ["PBEsol relaxation of a doped cell in VASP, 12 runs (72 atoms): 150 to 510 s each on 8 vCPUs (AMD EPYC, Intel Xeon).", "r²SCAN relaxation of a doped cell in VASP, 6 runs (72 to 256 atoms): 745 to 31,825 s each on 32 vCPUs (AMD EPYC, Intel Xeon).", "a relaxation of a doped cell in VASP, with no result as it passed its time limit: 43,204 s on 32 vCPUs (AMD EPYC).", "r²SCAN bands of the doped cell in VASP (256 atoms): 4,758 s on 32 vCPUs (AMD EPYC).", "r²SCAN bands of the undoped cell in VASP (256 atoms): 3,751 s on 32 vCPUs (AMD EPYC).", "r²SCAN bands of the undoped cell with carriers in a uniform background in VASP (256 atoms): 3,068 s on 32 vCPUs (AMD EPYC).", "TASK bands of the doped cell in VASP (256 atoms): 8,478 s on 32 vCPUs (AMD EPYC).", "TASK bands of the undoped cell in VASP (256 atoms): 2,462 s on 32 vCPUs (AMD EPYC).", "TASK bands of the undoped cell with carriers in a uniform background in VASP (256 atoms): 2,646 s on 32 vCPUs (AMD EPYC).", "LAK bands of the doped cell in VASP (256 atoms): 15,256 s on 32 vCPUs (Intel Xeon).", "LAK bands of the undoped cell in VASP (256 atoms): 3,031 s on 32 vCPUs (AMD EPYC).", "LAK bands of the undoped cell with carriers in a uniform background in VASP (256 atoms): 3,905 s on 32 vCPUs (Intel Xeon).", "r²SCAN stress of the doped cell in VASP (256 atoms): 9,917 s on 32 vCPUs (AMD EPYC).", "r²SCAN stress of the undoped cell in VASP (256 atoms): 3,316 s on 32 vCPUs (AMD EPYC)."]}